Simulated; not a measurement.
{"material": "Fm-3m YSb(100) on I4/mcm Ta₂B(211)", "family": "joints between two conductors", "design": {"substrate": "Ta2B", "film": "YSb", "fit": 1}, "method": "One abrupt interface between two stoichiometric slabs in vacuum, at 0 K, with the film strained to the substrate. Indices are on the axes of each space group's standard setting. Each crystal was relaxed beforehand in r²SCAN+rVV10 in VASP. The learned potential PET-MAD ranked its faces and endings, and with D3 chose the arrangement, and but for magnetic metals and some other magnets set the film's thinning and inner displacements and each slab's far face, which DFT holds as they are. r²SCAN+rVV10 in our DFT code (PAW, 480 eV, dipole correction) relaxed up to 6 Å on each side of the interface, and the same atoms of each slab alone, for up to three pairs of endings. The values are those of the pair with the highest work of separation less the cost of its two cuts, which is the potential's less what the bare slabs gain in DFT.", "check_against_measurements": {"summary": "The works were compared with published values for 30 pairs. The 6 pairs of solid elements, whose values rest on estimated surface energies, were 0.27 J/m² off (root mean square), but the 24 of a metal on a carbide, nitride or boride, mostly measured as liquid drops and then raised by 28% (the median by which the solid metals' calculated surface energies exceed their liquids' measured surface tensions), were 1.3 J/m² too high on average, and their differences hardly beat predicting none (1.15 against 1.26 J/m²). The work functions of 41 faces, nearly all of elements, were 0.31 eV off, and 0.11 eV too low on average. Works between other compounds, and the distance, are unchecked. About a fifth of the library was added after this comparison: most of its magnets, ordered alloys and semimetals, every crystal of over 24 atoms, and those with Pr, Nd or a noble gas.", "properties": {"work of separation": {"bar": "missed, with an error in a change of 1.18 J/m², against a bar of 0.45 and 1.44 for predicting no change", "least_change_taken_as_resolved": "1.45 J/m²"}, "contact potential": {"bar": "missed, with an error in a change of 0.41 eV, against a bar of 0.30 and 0.82 for predicting no change", "least_change_taken_as_resolved": "0.45 eV"}}}, "warnings": ["Nothing tests how far the two crystals would react in time, or whether this interface could be grown. Other faces, endings or oxygen contents can give very different values."], "caution": "Some of these results are doubtful; see the notes after them.", "substrate": {"formula": "Ta2B", "space_group": "I4/mcm", "lattice_lengths_A": [5.768, 5.768, 4.861], "face": "(211)", "cells_in_the_ending": 1, "outer_planes_before_relaxing": "TaB, Ta₂ at 0.6 Å, TaB at 1.0 Å, TaB at 2.4 Å", "on_the_relaxed_bare_face": "each element's outermost atom lies at a depth of 0.0 Å for B and 0.1 Å for Ta", "bare_work_function_eV": 4.59}, "film": {"formula": "YSb", "space_group": "Fm-3m", "lattice_lengths_A": [6.192, 6.192, 6.192], "face": "(100)", "cells_in_the_ending": 1, "outer_planes_before_relaxing": "YSb, YSb at 3.1 Å", "on_the_relaxed_bare_face": "each element's outermost atom lies at a depth of 0.0 Å for Sb and 0.3 Å for Y", "note": "The lattice lengths are the unstrained crystal's, and the bare levels the strained film's.", "bare_work_function_eV": 4.12}, "fit": "4 cells of YSb(100) on 2 of Ta₂B(211), with [01-1] along [11-3], in 71.0 Å² and 104 atoms; the film is strained by −2.9% and −4.7% in the plane and +0.7% along its normal", "values": {"work_of_separation_J_per_m2": 2.34, "shortest_distance_across_A": 2.53, "contact_potential_eV": -0.47}, "standard_errors": {}, "definitions": {"work_of_separation_J_per_m2": "The energy to part the interface into two relaxed slabs, with the film still strained.", "shortest_distance_across_A": "The shortest distance between an atom of the substrate and one of the film.", "contact_potential_eV": "The film's work function less the substrate's, on the bare faces that join."}, "search": ["the learned potential PET-MAD, with D3's dispersion, relaxed 32 placings, and has a work of separation of 2.64 J/m² for this one", "Ta₂B ends, before relaxing and in one cell of its face, in TaB, Ta₂ at 0.6 Å, TaB at 1.0 Å, TaB at 2.4 Å", "YSb ends, before relaxing and in one cell of its face, in YSb, YSb at 3.1 Å"], "other_endings": [], "bonding": "shortest distance across 2.53 Å (Y–B, the film's atom first); contacts within 1.17 times their covalent radii and 0.7 Å of both atoms' shortest: Y–B 4.2 per nm² at 2.53–2.91 Å, Sb–Ta 12.7 per nm² at 2.79–3.53 Å, Y–Ta 8.5 per nm² at 3.03–3.70 Å", "structure": {"cell_A": [[3.733, 7.475, 0.0], [-5.763, 7.475, 0.0], [0.0, 0.0, 38.4]], "symbols": "B Ta Ta Ta Ta B B Ta Ta Ta Ta B B Ta Ta Ta Ta B B Ta Ta Ta Ta B B Ta Ta Ta Ta B B Ta Ta Ta Ta B B Ta Ta Ta Ta B B Ta Ta Ta Ta B B Ta Ta Ta Ta B B Ta Ta Ta Ta B B Ta Ta Ta Ta B B Ta Ta Ta Ta B Y Sb Y Sb Y Sb Y Sb Y Sb Y Sb Y Sb Y Sb Y Sb Y Sb Y Sb Y Sb Y Sb Y Sb Y Sb Y Sb", "substrate_atoms": 72, "positions_from_the_learned_potential_A": [[0.86, 3.3, 7.27], [3.28, 7.02, 7.36], [-2.56, 11.28, 7.45], [-3.72, 8.74, 7.61], [0.88, 5.66, 7.87], [-1.21, 9.42, 7.93], [1.95, 7.22, 9.37], [0.84, 3.44, 9.56], [-5.11, 7.81, 9.78], [-2.49, 12.7, 9.81], [-2.59, 9.63, 10.13], [0.96, 5.83, 10.28], [-0.48, 3.79, 11.6], [2.06, 7.36, 11.76], [1.98, 4.27, 12.09], [0.74, 1.78, 12.1], [-0.35, 6.18, 12.48], [-2.65, 9.62, 12.66], [-3.9, 7.87, 13.8], [-0.43, 3.85, 13.99], [-1.52, 8.27, 14.37], [2.05, 5.74, 14.38], [-3.86, 10.15, 14.71], [-0.27, 6.26, 14.86], [-2.75, 11.66, 16.23], [-3.93, 7.88, 16.34], [0.7, 4.81, 16.64], [-1.43, 9.69, 16.68], [3.15, 6.58, 16.9], [-3.72, 10.29, 17.1], [-5.34, 8.09, 18.47], [-2.69, 11.84, 18.66], [-2.81, 8.81, 18.96], [0.77, 6.15, 19.15], [0.62, 2.98, 19.08], [3.17, 6.78, 19.15], [-0.16, 10.78, 7.27], [-1.47, 7.02, 7.36], [-1.55, 3.81, 7.45], [1.03, 8.74, 7.61], [-3.87, 5.66, 7.87], [-0.2, 1.94, 7.93], [-2.8, 7.22, 9.37], [-0.18, 10.92, 9.56], [-0.36, 7.81, 9.78], [-1.47, 5.22, 9.81], [-1.58, 2.16, 10.13], [-3.78, 5.83, 10.28], [-1.49, 11.27, 11.6], [-2.69, 7.36, 11.76], [-2.77, 4.27, 12.09], [-0.28, 9.25, 12.1], [-1.37, 13.65, 12.48], [-1.64, 2.15, 12.66], [0.85, 7.87, 13.8], [-1.45, 11.32, 13.99], [-0.51, 0.79, 14.36], [-2.7, 5.75, 14.39], [0.89, 10.14, 14.7], [-1.27, 13.74, 14.85], [-1.74, 4.2, 16.17], [0.81, 7.86, 16.33], [-0.31, 12.28, 16.66], [-0.42, 2.22, 16.66], [-1.6, 6.62, 16.95], [1.02, 10.27, 17.07], [-0.56, 8.1, 18.67], [-1.64, 4.37, 18.52], [1.88, 8.74, 18.89], [-3.98, 6.21, 19.11], [-0.31, 10.53, 19.07], [-1.56, 6.71, 19.26], [-3.12, 7.94, 30.82], [-2.15, 5.14, 31.13], [-2.14, 5.14, 27.91], [-3.12, 7.94, 27.81], [-3.11, 7.94, 24.73], [-2.16, 5.13, 24.78], [-2.06, 5.2, 21.66], [-3.27, 7.91, 21.62], [-1.25, 11.68, 30.82], [-0.28, 8.88, 31.13], [-0.28, 8.87, 27.91], [-1.25, 11.68, 27.81], [-1.25, 11.7, 24.72], [-0.29, 8.91, 24.69], [-0.34, 8.65, 21.47], [-1.2, 11.74, 21.41], [0.69, 6.07, 30.82], [-4.09, 10.74, 31.13], [-4.09, 10.74, 27.91], [0.69, 6.07, 27.81], [0.69, 6.09, 24.85], [-4.1, 10.74, 24.86], [-3.99, 10.77, 21.86], [0.72, 5.99, 21.95], [-1.17, 2.33, 30.82], [-2.23, 14.48, 31.13], [-2.23, 14.48, 27.91], [-1.17, 2.33, 27.81], [-1.18, 2.34, 24.71], [-2.22, 14.49, 24.78], [3.4, 7.03, 21.64], [-1.17, 2.42, 21.39]], "relaxed_positions_A": [[0.86, 3.3, 7.27], [3.28, 7.02, 7.36], [-2.56, 11.28, 7.45], [-3.72, 8.74, 7.61], [0.88, 5.66, 7.87], [-1.21, 9.42, 7.93], [1.95, 7.22, 9.37], [0.84, 3.44, 9.56], [-5.11, 7.81, 9.78], [-2.49, 12.7, 9.81], [-2.59, 9.63, 10.13], [0.96, 5.83, 10.28], [-0.48, 3.79, 11.6], [2.06, 7.36, 11.76], [1.98, 4.27, 12.09], [0.74, 1.78, 12.1], [-0.35, 6.18, 12.48], [-2.65, 9.62, 12.66], [-3.9, 7.87, 13.8], [-0.43, 3.85, 13.99], [-1.52, 8.26, 14.37], [2.01, 5.74, 14.38], [-3.86, 10.14, 14.73], [-0.32, 6.21, 14.89], [-2.74, 11.68, 16.2], [-3.94, 7.87, 16.33], [0.71, 4.79, 16.66], [-1.44, 9.69, 16.68], [3.15, 6.6, 16.92], [-3.74, 10.28, 17.12], [-5.31, 8.12, 18.43], [-2.68, 11.85, 18.62], [-2.82, 8.83, 18.96], [0.78, 6.17, 19.15], [0.63, 2.98, 19.14], [3.16, 6.77, 19.17], [-0.16, 10.78, 7.27], [-1.47, 7.02, 7.36], [-1.55, 3.81, 7.45], [1.03, 8.74, 7.61], [-3.87, 5.66, 7.87], [-0.2, 1.94, 7.93], [-2.8, 7.22, 9.37], [-0.18, 10.92, 9.56], [-0.36, 7.81, 9.78], [-1.47, 5.22, 9.81], [-1.58, 2.16, 10.13], [-3.78, 5.83, 10.28], [-1.49, 11.27, 11.6], [-2.69, 7.36, 11.76], [-2.77, 4.27, 12.09], [-0.28, 9.25, 12.1], [-1.37, 13.65, 12.48], [-1.64, 2.15, 12.66], [0.85, 7.87, 13.8], [-1.45, 11.32, 13.99], [-0.51, 0.78, 14.36], [-2.73, 5.75, 14.38], [0.89, 10.14, 14.71], [-1.32, 13.69, 14.88], [-1.72, 4.23, 16.15], [0.81, 7.85, 16.33], [-0.29, 12.26, 16.67], [-0.43, 2.22, 16.65], [-1.6, 6.63, 16.96], [1.0, 10.25, 17.08], [-0.55, 8.12, 18.71], [-1.62, 4.37, 18.51], [1.89, 8.78, 18.9], [-4.01, 6.23, 19.1], [-0.31, 10.55, 19.1], [-1.54, 6.68, 19.27], [-3.09, 7.95, 30.91], [-2.12, 5.15, 31.22], [-2.12, 5.15, 28.0], [-3.09, 7.95, 27.9], [-3.09, 7.94, 24.81], [-2.13, 5.14, 24.84], [-2.03, 5.22, 21.73], [-3.2, 7.92, 21.62], [-1.23, 11.69, 30.91], [-0.25, 8.89, 31.22], [-0.25, 8.88, 28.0], [-1.23, 11.69, 27.9], [-1.22, 11.69, 24.78], [-0.26, 8.89, 24.78], [-0.29, 8.66, 21.55], [-1.15, 11.73, 21.5], [0.72, 6.08, 30.91], [-4.07, 10.76, 31.22], [-4.07, 10.75, 28.0], [0.72, 6.08, 27.9], [0.72, 6.09, 24.89], [-4.06, 10.74, 24.92], [-3.96, 10.76, 21.92], [0.76, 5.99, 21.97], [-1.14, 2.35, 30.91], [-2.2, 14.49, 31.22], [-2.2, 14.49, 28.0], [-1.14, 2.35, 27.9], [-1.16, 2.34, 24.79], [-2.2, 14.49, 24.83], [3.44, 7.04, 21.67], [-1.15, 2.43, 21.43]], "largest_force_eV_per_A": 0.045}, "notes_on_the_results": {"warnings": ["YSb has few states at its Fermi level, which its faces, strain or doping can therefore move, and it's calculated without spin–orbit coupling."]}, "run_times": ["structure search with the learned potential PET-MAD and D3 (104 atoms): 207 s on 16 vCPUs (AMD EPYC).", "r²SCAN+rVV10 relaxation of a slab in our DFT code, 3 runs (32 to 104 atoms): 22 to 130 s each on 16 vCPUs (AMD EPYC).", "r²SCAN+rVV10 single point of a slab in our DFT code (104 atoms): 262 s on 60 vCPUs (AMD EPYC).", "r²SCAN+rVV10 single point of a slab in our DFT code, 2 runs (32 to 72 atoms): 58 to 158 s each on 16 vCPUs (AMD EPYC)."]}